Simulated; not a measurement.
{"formula": "KGdW2O8", "space_group": "C2/c", "property": "refractive index and optical absorption", "method": {"name": "r²SCAN by independent particles, moved to HSE06's gap, without excitons, local fields, phonons or spin–orbit coupling", "program": "dft", "known_error": "We have no test on magnets, and in our tests on 54 other crystals with direct gaps over 1.2 eV, it missed the refractive index measured below the gap by 3% on average."}, "notes": ["In a magnet one shift for all transitions is crude, and those within an ion's own shell, which colour many such crystals, are missing. If p, d or f levels of W form a band edge, spin–orbit coupling mixes them, which can brighten a weak or forbidden transition, though not one that parity forbids, and can shrink the spread between polarisations. r²SCAN misplaces the f levels of Gd, so the transitions from or to them are unreliable.", "The onsets share the error of HSE06's gap. In our tests on 35 oxides of early transition metals to which it gave over 4 eV, HSE06's gap was always wider than the measured one, mostly an edge of absorption, by 1.0 eV on average.", "Coordinates of k are in the reciprocal axes of the conventional cell.", "The remaining notes are on the crystal's structure and ground state.", "In a wide-gap oxide of Ti, V, Nb, Ta, Mo or W, the gap in r²SCAN is typically 0 to 15% below the measured edge of absorption, by our tests.", "r²SCAN can choose the wrong magnetic order, or give one to a crystal that really has none."], "caution": "The crystal's structure or ground state is in some doubt; see the notes after the results.", "values": {"refractive_index_at_long_wavelengths": 2.06, "electronic_permittivity": 4.23, "refractive_index_at_589_nm": 2.11, "refractive_index_at_589_nm_by_polarisation": {"at 61° from c": 2.08, "at 20° from a": 2.12, "along b": 2.12}, "birefringence_at_long_wavelengths": 0.045, "birefringence_at_589_nm": 0.048, "abbe_number": 31, "onset_of_direct_absorption_at_1_per_μm_eV": 5.32, "onset_above_band_gap_eV": 0.1, "onset_of_direct_absorption_at_10_per_μm_eV": 5.46, "direct_absorption_at_589_nm_per_μm": 0, "efficiency_of_an_ideal_solar_cell_0.5_μm_thick_by_direct_absorption_percent": 0.0}, "measured": ["Measured: refractive index 2.02 (at 800 nm)."], "structure": {"cell": {"a": 10.718, "b": 10.46, "c": 7.593, "beta": 130.83}, "sites": [["K", "4e", 0, 0.2009, 0.25], ["Gd", "4e", 0, 0.7725, 0.25], ["W", "8f", 0.1954, 0.4993, 0.2361], ["O", "8f", 0.0241, 0.3928, 0.9729], ["O", "8f", 0.1274, 0.0796, 0.6875], ["O", "8f", 0.1904, 0.4256, 0.4428], ["O", "8f", 0.2277, 0.1568, 0.1293]], "relaxed_in": "r²SCAN", "starting_structure": "a measured one from the Crystallography Open Database"}, "ground_state": {"method": "r²SCAN", "program": "dft", "energy_above_hull_meV_per_atom": 0, "magnetic_order": "antiferromagnetic", "kind_of_order_is_decided_in_this_method": false}, "notes_on_the_results": {"notes": ["Every transition is moved up by 1.08 eV, which makes the least direct gap 5.24 eV, as in HSE06. That is also its band gap, to within 0.02 eV.", "The transition across r²SCAN's least direct gap, at a point near k = (0.02, 0.53, 0), is weak: its Kane energy 2|p|²/m is 0.02 eV, as a mean over polarisations. The first transition at that point whose mean Kane energy is 1 eV or more lies 0.27 eV higher.", "Some polarisation reaches 1 per μm at 5.30 eV, and at 5.41 eV all of them do, a spread of 0.11 eV. The first polarisation lies along b and the last at 14° from c, 90° apart.", "Up to 12 eV, the mean ε₂, smoothed, has peaks of 7.8 at 6.3 eV and 4.8 at 10.4 eV.", "The remaining notes are on the crystal's structure and ground state.", "The magnetic order is undecided, since the lowest states are too close to rank with confidence.", "The gap depends on the order: in r²SCAN and on the same k-points, another state, with a net moment of 7.0 μB per formula unit, has a gap that is 0.06 eV narrower."]}, "run_times": {"this_property": ["HSE06 single point with band energies (24 atoms, 16 k-points, bands at 5 k-points, spin-polarised): 3.6 min on 16 vCPUs (AMD EPYC).", "r²SCAN single point with independent-particle optics, 2 runs (24 atoms, 5×5×5 k-mesh, spin-polarised): 3.6 min (1 k-point for the optics, 85 empty bands) and 23 min (114 empty bands) on 16 vCPUs.", "Together these used 7.9 vCPU-hours."]}}